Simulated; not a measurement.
{"formula": "Na3LiWO5", "space_group": "P-1", "property": "orbital make-up of the electronic states", "method": {"name": "r²SCAN, with Löwdin's projections of the states", "program": "our DFT code", "known_error": "In our tests on 61 crystals, our DFT code and VASP agreed within 0.05 eV on a centre and 1 point on a share nine times in ten, but another choice of orbitals often changes a share by 10 to 60% of itself, and typically moves a centre by 0.1 eV, or by 0.3 for an early metal's d and 0.7 for a metal's p."}, "notes": ["Our DFT code projects the states on free atoms' orbitals, made orthogonal by Löwdin's method, and our own script averages over energy, so counts and shares are approximate.", "A shell's centre is the mean energy of the middle 80% of its filled states, over all its element's atoms, and its marks are the means around their 10% and 90% points. Its count includes its share of the bonds, so a formally empty shell has one too.", "What a shell has below the lowest energy that is counted, as in the 2s bands of N, O and F, is left out, so its count can be short.", "Energies are from the valence-band top, and states are counted down to −12 eV. A shell may have gaps between its marks, so its centre is a mean and needn't be a level. Weight in a distant band can pull a mark far out, and the centre too.", "The shares of the highest filled and the lowest empty state are means over any states that are degenerate with them. Those within 0.3 eV can differ, since a flatter band nearby can outweigh that state.", "The rest of the states lies in shells that aren't named, such as most elements' outer s, or in no orbital, as between the atoms. Most metals' empty p shells aren't projected on, so their neighbours' counts and shares take in part of that weight.", "These states are calculated without spin–orbit coupling, which would split W 5d.", "The remaining notes are on the crystal's structure and ground state.", "In a wide-gap oxide of Ti, V, Nb, Ta, Mo or W, the gap in r²SCAN is typically 0 to 15% below the measured edge of absorption, by our tests."], "values": {"filled_shells": {"W 5d": {"electrons_per_atom": 3.1, "centre_eV": -3.97, "lower_mark_eV": -4.6, "upper_mark_eV": -3.0}, "O 2p": {"electrons_per_atom": 5.1, "centre_eV": -1.9, "lower_mark_eV": -4.2, "upper_mark_eV": -0.4}}, "shares_within_0.3_eV_of_the_valence_band_top_percent": {"O 2p": 98, "the rest": 2}, "shares_within_0.3_eV_of_the_conduction_band_bottom_percent": {"W 5d": 64, "O 2p": 28, "the rest": 8}, "shares_of_the_highest_filled_state_percent": {"O 2p": 99, "the rest": 1}, "shares_of_the_lowest_empty_state_percent": {"W 5d": 66, "O 2p": 23, "the rest": 10}}, "structure": {"cell": {"a": 5.612, "b": 5.996, "c": 7.48, "alpha": 76.5, "beta": 71.82, "gamma": 73.55}, "sites": [["Na", "2i", 0.019, 0.2466, 0.4896], ["Na", "2i", 0.174, 0.0541, 0.1143], ["Na", "2i", 0.2009, 0.5477, 0.0995], ["Li", "2i", 0.3901, 0.8574, 0.6556], ["W", "2i", 0.4007, 0.3392, 0.7077], ["O", "2i", 0.1472, 0.1676, 0.772], ["O", "2i", 0.1518, 0.6201, 0.7749], ["O", "2i", 0.3455, 0.9202, 0.3931], ["O", "2i", 0.3492, 0.4496, 0.4236], ["O", "2i", 0.4879, 0.2686, 0.9325]], "relaxed_in": "r²SCAN", "starting_structure": "a calculated one from the Materials Project"}, "ground_state": {"method": "r²SCAN", "program": "our DFT code", "energy_above_hull_meV_per_atom": 0, "magnetic_order": "none"}, "run_times": {"this_property": ["Our DFT code, r²SCAN single point with density of states (20 atoms, 100 k-points, 880-point k-mesh for the density of states): 40 s on 16 vCPUs (AMD EPYC)."]}}